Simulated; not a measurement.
{"material": "P4/mmm BaNb₇O₉(001) on P6₃/mmc C(0001)", "family": "joints between two conductors", "design": {"substrate": "C P6_3/mmc", "film": "BaNb7O9", "fit": 1}, "method": "One abrupt interface between two stoichiometric slabs in vacuum, at 0 K, with the film strained to the substrate. Indices are on the axes of each space group's standard setting. Each crystal was relaxed beforehand in r²SCAN+rVV10 in VASP. The learned potential PET-MAD ranked its faces and endings, and with D3 chose the arrangement, and but for magnetic metals and some other magnets set the film's thinning and inner displacements and each slab's far face, which DFT holds as they are. r²SCAN+rVV10 in our DFT code (PAW, 480 eV, dipole correction) relaxed up to 6 Å on each side of the interface, and the same atoms of each slab alone, for up to three pairs of endings. The values are those of the pair with the highest work of separation less the cost of its two cuts, which is the potential's less what the bare slabs gain in DFT.", "check_against_measurements": {"summary": "The works were compared with published values for 30 pairs. The 6 pairs of solid elements, whose values rest on estimated surface energies, were 0.27 J/m² off (root mean square), but the 24 of a metal on a carbide, nitride or boride, mostly measured as liquid drops and then raised by 28% (the median by which the solid metals' calculated surface energies exceed their liquids' measured surface tensions), were 1.3 J/m² too high on average, and their differences hardly beat predicting none (1.15 against 1.26 J/m²). The work functions of 41 faces, nearly all of elements, were 0.31 eV off, and 0.11 eV too low on average. Works between other compounds, and the distance, are unchecked. About a fifth of the library was added after this comparison: most of its magnets, ordered alloys and semimetals, every crystal of over 24 atoms, and those with Pr, Nd or a noble gas.", "properties": {"work of separation": {"bar": "missed, with an error in a change of 1.18 J/m², against a bar of 0.45 and 1.44 for predicting no change", "least_change_taken_as_resolved": "1.45 J/m²"}, "contact potential": {"bar": "missed, with an error in a change of 0.41 eV, against a bar of 0.30 and 0.82 for predicting no change", "least_change_taken_as_resolved": "0.45 eV"}}}, "warnings": ["Nothing tests how far the two crystals would react in time, or whether this interface could be grown. Other faces, endings or oxygen contents can give very different values."], "caution": "Some of these results are doubtful; see the notes after them.", "substrate": {"formula": "C", "space_group": "P6_3/mmc", "lattice_lengths_A": [2.456, 2.456, 6.64], "face": "(0001)", "cells_in_the_ending": 1, "outer_planes_before_relaxing": "C₂, C₂ at 3.3 Å", "bare_work_function_eV": 4.28}, "film": {"formula": "BaNb7O9", "space_group": "P4/mmm", "lattice_lengths_A": [4.191, 4.191, 12.408], "face": "(001)", "cells_in_the_ending": 1, "outer_planes_before_relaxing": "BaO, NbO₂ at 2.0 Å", "on_the_relaxed_bare_face": "each element's outermost atom lies at a depth of 0.0 Å for O, 0.1 Å for Ba and 2.1 Å for Nb", "note": "The lattice lengths are the unstrained crystal's, and the bare levels the strained film's.", "bare_work_function_eV": 1.16}, "fit": "3 cells of BaNb₇O₉(001) on 10 of C(0001), with [100] along [1-100], in 52.2 Å² and 131 atoms; the film is strained by +1.5% and −2.3% in the plane and +0.4% along its normal", "values": {"work_of_separation_J_per_m2": 0.73, "shortest_distance_across_A": 3.18, "contact_potential_eV": -3.12}, "standard_errors": {"contact_potential_eV": 0.18}, "definitions": {"work_of_separation_J_per_m2": "The energy to part the interface into two relaxed slabs, with the film still strained.", "shortest_distance_across_A": "The shortest distance between an atom of the substrate and one of the film.", "contact_potential_eV": "The film's work function less the substrate's, on the bare faces that join.", "standard_errors": "Rough allowances for tied endings, a field in a slab, charge in r²SCAN's bands or a semimetal's gap on the k-mesh. They aren't statistical, and leave out the method's own error."}, "search": ["the learned potential PET-MAD, with D3's dispersion, relaxed 32 placings of 2 pairs of endings, and has a work of separation of 0.63 J/m² for this one", "C ends, before relaxing and in one cell of its face, in C₂, C₂ at 3.3 Å", "BaNb₇O₉ ends, before relaxing and in one cell of its face, in BaO, NbO₂ at 2.0 Å"], "other_endings": ["in the same DFT with BaNb₇O₉ ending in NbO₂, Nb₂O at 2.1 Å, which ranks 0.11 J/m² behind: contact potential −1.30 eV and work of separation 0.62 J/m², with a bare work function of 2.98 eV for BaNb₇O₉ and Nb–C nearest across (its joined cell's furthest atom, of C, moved 0.15 Å)"], "bonding": "shortest distance across 3.18 Å (Ba–C, the film's atom first); contacts within 1.17 times their covalent radii and 0.7 Å of both atoms' shortest: Ba–C 19.1 per nm² at 3.18–3.40 Å", "structure": {"cell_A": [[0.0, 4.254, 0.0], [-12.28, 0.0, 0.0], [0.0, 0.0, 38.4]], "symbols": "C C C C C C C C C C C C C C C C C C C C C C C C C C C C C C C C C C C C C C C C C C C C C C C C C C C C C C C C C C C C C C C C C C C C C C C C C C C C C C C C O O Nb Nb Nb O Nb O O O Nb Nb Nb O O Ba O O O Nb Nb Nb O Nb O O O Nb Nb Nb O O Ba O O O Nb Nb Nb O Nb O O O Nb Nb Nb O O Ba O", "substrate_atoms": 80, "positions_from_the_learned_potential_A": [[-9.84, 4.25, 7.27], [-9.84, 1.41, 7.27], [-9.83, 4.25, 10.77], [-8.6, 0.71, 10.77], [-9.82, 0.03, 14.26], [-9.82, 1.45, 14.26], [-9.82, 0.03, 17.58], [-8.59, 0.74, 17.58], [-11.07, 2.12, 7.27], [-11.07, 3.54, 7.27], [-11.06, 2.12, 10.77], [-9.83, 2.83, 10.77], [-11.05, 2.16, 14.26], [-11.05, 3.57, 14.26], [-11.05, 2.16, 17.6], [-9.82, 2.87, 17.59], [-7.39, 4.25, 7.27], [-7.39, 1.41, 7.27], [-7.37, 4.25, 10.77], [-6.15, 0.71, 10.77], [-7.36, 0.03, 14.26], [-7.36, 1.45, 14.26], [-7.37, 0.04, 17.59], [-6.14, 0.74, 17.6], [-8.62, 2.12, 7.27], [-8.62, 3.54, 7.27], [-8.6, 2.12, 10.77], [-7.37, 2.83, 10.77], [-8.59, 2.16, 14.26], [-8.59, 3.57, 14.26], [-8.59, 2.16, 17.58], [-7.37, 2.87, 17.59], [-4.93, 4.25, 7.27], [-4.93, 1.41, 7.27], [-4.92, 4.25, 10.77], [-3.69, 0.71, 10.77], [-4.9, 0.03, 14.26], [-4.9, 1.45, 14.26], [-4.91, 0.03, 17.6], [-3.68, 0.74, 17.58], [-6.16, 2.12, 7.27], [-6.16, 3.54, 7.27], [-6.15, 2.12, 10.77], [-4.92, 2.83, 10.77], [-6.13, 2.16, 14.26], [-6.13, 3.57, 14.26], [-6.14, 2.16, 17.6], [-4.91, 2.87, 17.6], [-2.48, 4.25, 7.27], [-2.48, 1.41, 7.27], [-2.46, 4.25, 10.77], [-1.23, 0.71, 10.77], [-2.45, 0.03, 14.26], [-2.45, 1.45, 14.25], [-2.45, 0.04, 17.56], [-1.22, 0.74, 17.58], [-3.7, 2.12, 7.27], [-3.7, 3.54, 7.27], [-3.69, 2.12, 10.77], [-2.46, 2.83, 10.77], [-3.68, 2.16, 14.26], [-3.68, 3.57, 14.26], [-3.68, 2.16, 17.58], [-2.45, 2.87, 17.56], [-0.02, 4.25, 7.27], [-0.02, 1.41, 7.27], [-0.01, 4.25, 10.77], [-11.06, 0.71, 10.77], [-12.27, 0.03, 14.26], [-12.27, 1.45, 14.26], [-12.28, 0.03, 17.59], [-11.05, 0.74, 17.6], [-1.25, 2.12, 7.27], [-1.25, 3.54, 7.27], [-1.23, 2.12, 10.77], [-0.01, 2.83, 10.77], [-1.22, 2.16, 14.26], [-1.22, 3.57, 14.26], [-1.22, 2.16, 17.58], [-12.28, 2.87, 17.59], [-0.43, 3.57, 31.11], [-2.48, 1.44, 31.13], [-0.43, 1.46, 30.99], [-0.43, 3.56, 29.1], [-2.48, 1.45, 29.08], [-2.48, 3.57, 28.92], [-0.43, 1.45, 26.86], [-0.43, 3.58, 26.89], [-2.48, 1.44, 26.9], [-2.48, 3.57, 24.82], [-0.43, 3.56, 24.76], [-2.47, 1.45, 24.76], [-0.43, 1.45, 22.71], [-0.43, 3.58, 22.66], [-2.48, 1.45, 22.66], [-2.48, 3.57, 20.66], [-0.43, 1.47, 20.74], [-8.62, 3.57, 31.11], [-10.66, 1.44, 31.13], [-8.61, 1.46, 30.99], [-8.62, 3.56, 29.1], [-10.66, 1.45, 29.08], [-10.66, 3.57, 28.92], [-8.62, 1.45, 26.86], [-8.62, 3.58, 26.89], [-10.66, 1.44, 26.9], [-10.66, 3.57, 24.82], [-8.62, 3.56, 24.76], [-10.66, 1.45, 24.76], [-8.62, 1.45, 22.7], [-8.62, 3.58, 22.65], [-10.66, 1.45, 22.65], [-10.67, 3.57, 20.63], [-8.62, 1.47, 20.73], [-4.53, 3.57, 31.11], [-6.57, 1.44, 31.13], [-4.52, 1.46, 30.99], [-4.52, 3.56, 29.1], [-6.57, 1.45, 29.08], [-6.57, 3.57, 28.92], [-4.52, 1.45, 26.86], [-4.52, 3.58, 26.89], [-6.57, 1.44, 26.9], [-6.57, 3.57, 24.82], [-4.52, 3.56, 24.76], [-6.57, 1.45, 24.76], [-4.52, 1.45, 22.71], [-4.52, 3.58, 22.66], [-6.57, 1.45, 22.65], [-6.56, 3.57, 20.63], [-4.52, 1.47, 20.74]], "relaxed_positions_A": [[-9.84, 4.25, 7.27], [-9.84, 1.41, 7.27], [-9.83, 4.25, 10.77], [-8.6, 0.71, 10.77], [-9.83, 0.05, 14.15], [-9.83, 1.46, 14.15], [-9.82, 0.08, 17.47], [-8.6, 0.79, 17.46], [-11.07, 2.12, 7.27], [-11.07, 3.54, 7.27], [-11.06, 2.12, 10.77], [-9.83, 2.83, 10.77], [-11.06, 2.18, 14.15], [-11.06, 3.59, 14.15], [-11.05, 2.2, 17.49], [-9.82, 2.91, 17.47], [-7.39, 4.25, 7.27], [-7.39, 1.41, 7.27], [-7.37, 4.25, 10.77], [-6.15, 0.71, 10.77], [-7.37, 0.04, 14.15], [-7.37, 1.45, 14.15], [-7.37, 0.09, 17.47], [-6.14, 0.79, 17.49], [-8.62, 2.12, 7.27], [-8.62, 3.54, 7.27], [-8.6, 2.12, 10.77], [-7.37, 2.83, 10.77], [-8.6, 2.17, 14.15], [-8.6, 3.59, 14.15], [-8.59, 2.21, 17.46], [-7.37, 2.92, 17.47], [-4.93, 4.25, 7.27], [-4.93, 1.41, 7.27], [-4.92, 4.25, 10.77], [-3.69, 0.71, 10.77], [-4.92, 0.05, 14.16], [-4.92, 1.46, 14.15], [-4.91, 0.09, 17.49], [-3.68, 0.79, 17.48], [-6.16, 2.12, 7.27], [-6.16, 3.54, 7.27], [-6.15, 2.12, 10.77], [-4.92, 2.83, 10.77], [-6.15, 2.17, 14.15], [-6.14, 3.58, 14.15], [-6.14, 2.21, 17.49], [-4.91, 2.92, 17.49], [-2.48, 4.25, 7.27], [-2.48, 1.41, 7.27], [-2.46, 4.25, 10.77], [-1.23, 0.71, 10.77], [-2.46, 0.05, 14.15], [-2.46, 1.46, 14.15], [-2.45, 0.09, 17.46], [-1.22, 0.79, 17.48], [-3.7, 2.12, 7.27], [-3.7, 3.54, 7.27], [-3.69, 2.12, 10.77], [-2.46, 2.83, 10.77], [-3.69, 2.17, 14.15], [-3.69, 3.59, 14.15], [-3.68, 2.21, 17.48], [-2.45, 2.91, 17.46], [-0.02, 4.25, 7.27], [-0.02, 1.41, 7.27], [-0.01, 4.25, 10.77], [-11.06, 0.71, 10.77], [-12.28, 0.05, 14.15], [-12.28, 1.46, 14.15], [-12.28, 0.08, 17.49], [-11.05, 0.78, 17.49], [-1.25, 2.12, 7.27], [-1.25, 3.54, 7.27], [-1.23, 2.12, 10.77], [-0.01, 2.83, 10.77], [-1.23, 2.18, 14.15], [-1.23, 3.59, 14.15], [-1.22, 2.21, 17.48], [-12.28, 2.91, 17.49], [-0.43, 3.6, 31.0], [-2.48, 1.47, 31.02], [-0.43, 1.48, 30.88], [-0.43, 3.58, 28.99], [-2.48, 1.47, 28.97], [-2.48, 3.6, 28.81], [-0.43, 1.47, 26.75], [-0.43, 3.6, 26.78], [-2.48, 1.47, 26.79], [-2.48, 3.6, 24.7], [-0.43, 3.6, 24.64], [-2.48, 1.47, 24.68], [-0.43, 1.47, 22.61], [-0.43, 3.6, 22.55], [-2.48, 1.47, 22.57], [-2.48, 3.6, 20.57], [-0.43, 1.47, 20.62], [-8.62, 3.6, 31.0], [-10.66, 1.47, 31.02], [-8.61, 1.48, 30.88], [-8.61, 3.58, 28.99], [-10.66, 1.47, 28.97], [-10.66, 3.6, 28.81], [-8.61, 1.47, 26.75], [-8.62, 3.6, 26.78], [-10.66, 1.47, 26.79], [-10.66, 3.6, 24.7], [-8.62, 3.6, 24.64], [-10.66, 1.47, 24.68], [-8.62, 1.47, 22.6], [-8.62, 3.6, 22.54], [-10.66, 1.47, 22.56], [-10.68, 3.6, 20.53], [-8.62, 1.47, 20.61], [-4.53, 3.6, 31.0], [-6.57, 1.47, 31.02], [-4.52, 1.48, 30.88], [-4.52, 3.58, 28.99], [-6.57, 1.47, 28.97], [-6.57, 3.6, 28.81], [-4.52, 1.47, 26.75], [-4.52, 3.6, 26.78], [-6.57, 1.47, 26.79], [-6.57, 3.6, 24.7], [-4.52, 3.6, 24.64], [-6.57, 1.47, 24.68], [-4.52, 1.47, 22.61], [-4.52, 3.6, 22.55], [-6.57, 1.47, 22.56], [-6.55, 3.6, 20.54], [-4.52, 1.47, 20.62]], "largest_force_eV_per_A": 0.224}, "notes_on_the_results": {"warnings": ["C has few states at its Fermi level, which its faces, strain or doping can therefore move, and it's calculated without spin–orbit coupling. On this k-mesh its slab shows a gap of 0.37 eV, within which that level is unsure, and the standard errors allow half of it."]}, "run_times": ["structure search with the learned potential PET-MAD and D3 (131 atoms): 834 s on 16 vCPUs (AMD EPYC).", "r²SCAN+rVV10 relaxation of a slab in our DFT code, 5 runs (51 to 131 atoms): 84 to 774 s each on 16 vCPUs (Intel Xeon).", "r²SCAN+rVV10 single point of a slab in our DFT code, 2 runs (131 atoms): 259 to 402 s each on 60 vCPUs (Intel Xeon).", "r²SCAN+rVV10 single point of a slab in our DFT code, 3 runs (51 to 80 atoms): 168 to 226 s each on 16 vCPUs (Intel Xeon)."]}